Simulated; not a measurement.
{"formula": "FeSb2", "space_group": "I4/mcm", "property": "orbital make-up of the electronic states", "method": {"name": "r²SCAN, with Löwdin's projections of the states", "program": "our DFT code", "known_error": "In our tests on 61 crystals, our DFT code and VASP agreed within 0.05 eV on a centre and 1 point on a share nine times in ten, but another choice of orbitals often changes a share by 10 to 60% of itself, and typically moves a centre by 0.1 eV, or by 0.3 for an early metal's d and 0.7 for a metal's p."}, "notes": ["Our DFT code projects the states on free atoms' orbitals, made orthogonal by Löwdin's method, and our own script averages over energy, so counts and shares are approximate.", "A shell's centre is the mean energy of the middle 80% of its filled states, over all its element's atoms, and its marks are the means around their 10% and 90% points. Its count includes its share of the bonds, so a formally empty shell has one too.", "Energies are from the Fermi level, and states are counted down to −12 eV, or −17 for Sb 5s and Sb 5p. A shell may have gaps between its marks, so its centre is a mean and needn't be a level. Weight in a distant band can pull a mark far out, and the centre too.", "Densities of states are of both spins, and are converged to about 5%, except beside narrow peaks and in dips. Those at the Fermi level are averaged over about 0.1 eV, so beside a steep edge they take in its tail.", "The rest of the states lies in shells that aren't named, such as most elements' outer s, or in no orbital, as between the atoms. Most metals' empty p shells aren't projected on, so their neighbours' counts and shares take in part of that weight.", "These states are calculated without spin–orbit coupling, which would split Sb 5p.", "The remaining notes are on the crystal's structure and ground state.", "A real form can lie above another if it is made at high pressure or temperature. DFT can also misrank two forms, as r²SCAN puts rutile above anatase, and hcp Co above bcc.", "r²SCAN puts the magnetic metals Cr, Fe and Co too low in energy beside many of their compounds, so one that has been made can seem unstable, most of all where that element is among its competing phases.", "r²SCAN can give a metal moments that are too large, or that the real one lacks, and can choose the wrong order."], "caution": "The crystal's structure or ground state is in some doubt; see the notes after the results.", "structure": {"cell": {"a": 6.646, "c": 5.581}, "sites": [["Fe", "4a", 0, 0, 0.25], ["Sb", "8h", 0.1577, 0.6577, 0]], "relaxed_in": "r²SCAN", "starting_structure": "a calculated one from the Materials Project"}, "values": {"filled_shells": {"Fe 3d": {"electrons_per_atom": 6.8, "centre_eV": -3.04, "lower_mark_eV": -4.7, "upper_mark_eV": -0.9}, "Sb 5s": {"electrons_per_atom": 1.8, "centre_eV": -9.54, "lower_mark_eV": -12.5, "upper_mark_eV": -3.5}, "Sb 5p": {"electrons_per_atom": 3.3, "centre_eV": -3.9, "lower_mark_eV": -8.5, "upper_mark_eV": -1.0}}, "states_at_the_fermi_level_per_eV_per_atom": 0.45, "mean_states_per_eV_per_atom_in_ranges_from_the_fermi_level": {"−1.5 to 0 eV": 0.54, "−0.3 to 0 eV": 0.47, "0 to 0.3 eV": 0.46, "0 to 1.5 eV": 0.85}, "shares_at_the_fermi_level_percent": {"Fe 3d": 48, "Sb 5p": 40, "Sb 5s": 5, "the rest": 7}, "states_at_the_fermi_level_per_eV_per_atom_of_its_element": {"Fe 3d": 0.65, "Sb 5s": 0.034, "Sb 5p": 0.27}}, "ground_state": {"method": "r²SCAN", "program": "our DFT code", "energy_above_hull_meV_per_atom": 247, "magnetic_order": "ferromagnetic"}, "notes_on_the_results": {"notes": ["Within 1.5 eV of the Fermi level the density of states, per eV and atom and averaged over about 0.1 eV, is highest (1.14) at +0.70 eV. Within 1.5 eV of the Fermi level it is lowest (0.44) at +0.05 eV.", "The remaining notes are on the crystal's structure and ground state.", "Another structure of this formula, a measured one (COD 9012543) in space group Pnnm, lies 171 meV per atom below the crystal."]}, "run_times": {"this_property": ["Our DFT code, r²SCAN single point with density of states (6 atoms, 8×8×8 k-mesh, 15×15×15 k-mesh for the density of states, spin-polarised): 30 s on 16 vCPUs (AMD EPYC)."]}}